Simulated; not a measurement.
{"series": "Single H atoms in oxygen vacancies in amorphous In–Ga–Zn oxide (In:Ga:Zn = 1:1:4)", "what_changes": "the site, named by the metals about the O that was taken out", "about": "These values are gathered from the members' own records, and the series may have further members that aren't given here. A pair of members is compared in the methods that have both. The methods disagree on it if two put it in opposite orders, each by more than any stated margin, and it's otherwise too close to tell if one is within that margin. Signs are counted likewise. A percentage is null where the mean size is within the margin. Agreement between methods doesn't show that they're right.", "quantities": [{"quantity": "the level (+1/−1) from the conduction edge, in eV"}, {"quantity": "the level (+1/−1) from the conduction edge once each charge has made the most downhill of its lowest few hops, if any, in eV"}, {"quantity": "the formation energy at charge +1, in eV"}, {"quantity": "the formation energy at charge −1, in eV"}, {"quantity": "the energy of filling the same site's vacancy from H₂, from charge 0 to +1, for each H and with electrons at the conduction edge, in eV", "methods_and_checks": ["Plane-wave PAW DFT, in periodic amorphous cells of about 72 metal atoms that a learned potential quenched and r²SCAN relaxed. r²SCAN found the structures, and the hybrids are single points there. DD-PBE0 has 1/ε∞ of exact exchange, and HISS is a double range-separated hybrid. \"HSE06, relaxed\" is no single point, but has each structure converged again in HSE06. At each charge DFT relaxed starting structures about the site, and for a full shell that stayed there a learned potential proposed more. The lowest form at the site was taken, which needn't be the lowest in the cell. Where hops were searched, it then settled, step by step, into any lower minimum that it reaches with its electrons kept, either over less than 0.2 eV or, if that minimum is no hop away, by a way no higher than its lowest hop. Values are for the settled form unless they say otherwise. Only forms with the H on metal were searched, and a hydroxyl beside trapped electrons may lie lower. Further electrons count as the defect's if a metal within 4.2 Å of the H has a good share of them, so their trap may be a new bond beside it. Some starts at −1 moved metals or an O by 1 to 3 Å to make room for one, and how fast such a form arises is unknown. The learned potential followed up only the first round of those starts, and only where that gave a new or lower form. A formation energy has the Fermi level at the conduction edge, counts O from ½O₂ and H from ½H₂ at rest, and has Kumagai and Oba's correction for a charge's images. A level (q/q′) is the Fermi level at which those charges tie. Levels are counted from the same method's conduction edge in the perfect cell, with its atoms at rest, so a negative one is in the gap and a positive one in the band. A site that has no such form, as one that traps nothing, has no value. From each method's conduction edge, 29 levels lay on average 0.57 eV higher in r²SCAN than in the RPA with G₀W₀'s edge, and 0.40 higher in HSE06 (19 and 14% of G₀W₀'s gap). DD-PBE0's and HISS's differed from the RPA's by 2 and 5% of it (root mean squares), though their gaps are 17% wider. In a larger sample r²SCAN's offset from the RPA was about 60% greater in Ga₂O₃ than in In-rich films, and HSE06's 35% (from seven and eight levels), so both probably understate a fall in levels with Ga. Shallow forms may ionise in a larger cell, and are commonest in films with little Ga. We found no measured thermodynamic level or formation energy of this defect in an amorphous film, so those and their trends with composition are unchecked. In crystalline ZnO, r²SCAN makes H on an O site a shallow donor, as is observed. Five of hydrogen's harmonic wavenumbers in crystalline ZnO and In₂O₃ were 5.3% from measured ones in r²SCAN (root mean square, with the stretches' anharmonicity taken out), which just misses our bar of 5%. This defect's two were 8% low and 5% high. HSE06's gap of amorphous InGaZnO₄ is 21% under measured ones, and DD-PBE0's and HISS's are 8 to 9% over."], "members": [{"member": "cell 1, site 103 (Zn4)", "r²SCAN": -0.87, "HSE06": -0.64, "DD-PBE0": -0.3, "HISS": -0.54, "HSE06, relaxed": -0.61}, {"member": "cell 1, site 131 (Zn4)", "r²SCAN": -0.72, "HSE06": -0.42, "DD-PBE0": -0.05, "HISS": -0.16}, {"member": "cell 1, site 83 (Ga2Zn)", "r²SCAN": -0.34, "HSE06": -0.16, "DD-PBE0": 0.18, "HISS": -0.12, "HSE06, relaxed": -0.13}, {"member": "cell 3, site 113 (GaZn3)", "r²SCAN": -0.26, "HSE06": 0.03, "DD-PBE0": 0.4, "HISS": 0.21, "HSE06, relaxed": 0.06}, {"member": "cell 3, site 128 (InZn3)", "r²SCAN": -0.62, "HSE06": -0.41, "DD-PBE0": -0.06, "HISS": -0.22, "HSE06, relaxed": -0.38}, {"member": "cell 3, site 145 (GaZn2)", "r²SCAN": -0.32, "HSE06": -0.07, "DD-PBE0": 0.28, "HISS": 0.02, "HSE06, relaxed": -0.04}, {"member": "cell 4, site 118 (GaZn2)", "HSE06": -0.31, "DD-PBE0": 0.04, "HISS": -0.2, "HSE06, relaxed": -0.29}, {"member": "cell 4, site 125 (InZn3)", "r²SCAN": -0.72, "HSE06": -0.49, "DD-PBE0": -0.14, "HISS": -0.4, "HSE06, relaxed": -0.47}, {"member": "cell 5, site 107 (InGaZn2)", "HSE06": -0.35, "DD-PBE0": -0.01, "HISS": -0.28, "HSE06, relaxed": -0.33}, {"member": "cell 5, site 97 (GaZn2)", "r²SCAN": -0.62, "HSE06": -0.41, "DD-PBE0": -0.05, "HISS": -0.26}, {"member": "cell 5, site 98 (InZn3)", "r²SCAN": -0.25, "HSE06": 0.01, "DD-PBE0": 0.38, "HISS": 0.22, "HSE06, relaxed": 0.04}, {"member": "cell 6, site 108 (InZn2)", "HSE06": -0.3, "DD-PBE0": 0.05, "HISS": -0.17, "HSE06, relaxed": -0.28}, {"member": "cell 6, site 118 (In2Zn2)", "r²SCAN": -0.37, "HSE06": -0.08, "DD-PBE0": 0.28, "HISS": 0.12, "HSE06, relaxed": -0.06}, {"member": "cell 6, site 94 (Ga2Zn2)", "r²SCAN": -0.81, "HSE06": -0.54, "DD-PBE0": -0.19, "HISS": -0.43, "HSE06, relaxed": -0.52}]}, {"quantity": "the energy of filling the same site's vacancy from H₂, from charge +2 to +1, for each H and with electrons at the conduction edge, in eV", "methods_and_checks": ["Plane-wave PAW DFT, in periodic amorphous cells of about 72 metal atoms that a learned potential quenched and r²SCAN relaxed. r²SCAN found the structures, and the hybrids are single points there. DD-PBE0 has 1/ε∞ of exact exchange, and HISS is a double range-separated hybrid. \"HSE06, relaxed\" is no single point, but has each structure converged again in HSE06. At each charge DFT relaxed starting structures about the site, and for a full shell that stayed there a learned potential proposed more. The lowest form at the site was taken, which needn't be the lowest in the cell. Where hops were searched, it then settled, step by step, into any lower minimum that it reaches with its electrons kept, either over less than 0.2 eV or, if that minimum is no hop away, by a way no higher than its lowest hop. Values are for the settled form unless they say otherwise. Only forms with the H on metal were searched, and a hydroxyl beside trapped electrons may lie lower. Further electrons count as the defect's if a metal within 4.2 Å of the H has a good share of them, so their trap may be a new bond beside it. Some starts at −1 moved metals or an O by 1 to 3 Å to make room for one, and how fast such a form arises is unknown. The learned potential followed up only the first round of those starts, and only where that gave a new or lower form. A formation energy has the Fermi level at the conduction edge, counts O from ½O₂ and H from ½H₂ at rest, and has Kumagai and Oba's correction for a charge's images. A level (q/q′) is the Fermi level at which those charges tie. Levels are counted from the same method's conduction edge in the perfect cell, with its atoms at rest, so a negative one is in the gap and a positive one in the band. A site that has no such form, as one that traps nothing, has no value. From each method's conduction edge, 29 levels lay on average 0.57 eV higher in r²SCAN than in the RPA with G₀W₀'s edge, and 0.40 higher in HSE06 (19 and 14% of G₀W₀'s gap). DD-PBE0's and HISS's differed from the RPA's by 2 and 5% of it (root mean squares), though their gaps are 17% wider. In a larger sample r²SCAN's offset from the RPA was about 60% greater in Ga₂O₃ than in In-rich films, and HSE06's 35% (from seven and eight levels), so both probably understate a fall in levels with Ga. Shallow forms may ionise in a larger cell, and are commonest in films with little Ga. We found no measured thermodynamic level or formation energy of this defect in an amorphous film, so those and their trends with composition are unchecked. In crystalline ZnO, r²SCAN makes H on an O site a shallow donor, as is observed. Five of hydrogen's harmonic wavenumbers in crystalline ZnO and In₂O₃ were 5.3% from measured ones in r²SCAN (root mean square, with the stretches' anharmonicity taken out), which just misses our bar of 5%. This defect's two were 8% low and 5% high. HSE06's gap of amorphous InGaZnO₄ is 21% under measured ones, and DD-PBE0's and HISS's are 8 to 9% over."], "members": [{"member": "cell 1, site 103 (Zn4)", "r²SCAN": -0.71, "HSE06": -0.91, "DD-PBE0": -1.33, "HISS": -1.41}, {"member": "cell 1, site 131 (Zn4)", "r²SCAN": -0.28, "DD-PBE0": -0.77, "HISS": -0.67, "HSE06, relaxed": -0.4}, {"member": "cell 1, site 83 (Ga2Zn)", "r²SCAN": -0.25, "HSE06": -0.45, "DD-PBE0": -0.87, "HISS": -0.99, "HSE06, relaxed": -0.46}, {"member": "cell 3, site 113 (GaZn3)", "r²SCAN": -0.59, "HSE06": -0.81, "DD-PBE0": -1.23, "HISS": -1.4, "HSE06, relaxed": -0.85}, {"member": "cell 3, site 128 (InZn3)", "r²SCAN": -0.46, "HSE06": -0.7, "DD-PBE0": -1.1, "HISS": -1.12}, {"member": "cell 3, site 145 (GaZn2)", "r²SCAN": -0.46, "HSE06": -0.7, "DD-PBE0": -1.1, "HISS": -1.07, "HSE06, relaxed": -0.75}, {"member": "cell 4, site 118 (GaZn2)", "r²SCAN": -0.66, "HSE06": -0.97, "DD-PBE0": -1.41, "HISS": -1.64, "HSE06, relaxed": -0.98}, {"member": "cell 4, site 125 (InZn3)", "r²SCAN": -0.89, "HSE06": -1.18, "DD-PBE0": -1.61, "HISS": -1.73, "HSE06, relaxed": -1.18}, {"member": "cell 5, site 107 (InGaZn2)", "HSE06": -0.77, "HISS": -1.23}, {"member": "cell 5, site 97 (GaZn2)", "r²SCAN": -0.42, "DD-PBE0": -1.03, "HISS": -0.99, "HSE06, relaxed": -0.68}, {"member": "cell 5, site 98 (InZn3)", "r²SCAN": -0.7, "DD-PBE0": -1.37, "HISS": -1.4, "HSE06, relaxed": -1.0}, {"member": "cell 6, site 108 (InZn2)", "r²SCAN": -0.77, "HSE06": -1.01, "DD-PBE0": -1.44, "HISS": -1.68, "HSE06, relaxed": -1.06}, {"member": "cell 6, site 118 (In2Zn2)", "r²SCAN": -0.13, "HSE06": -0.41, "DD-PBE0": -0.81, "HISS": -0.87, "HSE06, relaxed": -0.43}, {"member": "cell 6, site 94 (Ga2Zn2)", "r²SCAN": -0.65, "HSE06": -0.8, "DD-PBE0": -1.2, "HISS": -1.1}]}, {"quantity": "the barrier of the lowest hop found at charge +1 (from H on metal to a hydroxyl), in eV", "methods_and_checks": ["Plane-wave PAW DFT, in periodic amorphous cells of about 72 metal atoms that a learned potential quenched and r²SCAN relaxed. r²SCAN found the structures, and the hybrids are single points there. DD-PBE0 has 1/ε∞ of exact exchange, and HISS is a double range-separated hybrid. \"HSE06, relaxed\" is no single point, but has each structure converged again in HSE06. At each charge DFT relaxed starting structures about the site, and for a full shell that stayed there a learned potential proposed more. The lowest form at the site was taken, which needn't be the lowest in the cell. Where hops were searched, it then settled, step by step, into any lower minimum that it reaches with its electrons kept, either over less than 0.2 eV or, if that minimum is no hop away, by a way no higher than its lowest hop. Values are for the settled form unless they say otherwise. Only forms with the H on metal were searched, and a hydroxyl beside trapped electrons may lie lower. Further electrons count as the defect's if a metal within 4.2 Å of the H has a good share of them, so their trap may be a new bond beside it. Some starts at −1 moved metals or an O by 1 to 3 Å to make room for one, and how fast such a form arises is unknown. The learned potential followed up only the first round of those starts, and only where that gave a new or lower form. A hop moves an O or H by over 1.5 Å to another site, or changes what an H is bonded to. It keeps any trapped electrons at every minimum and saddle on its way, and in r²SCAN has a barrier back of at least 0.15 eV. Its barrier is r²SCAN's highest saddle over the start, with no zero-point energy or correction for images. Where it has several, those within 0.1 eV of that one were tested too, and some lower ones, as where its prefactor is large. Its rate adds the waiting time over any of them that lengthens the wait by a quarter or more in some method. An untested one may still be the slowest. A rate is along that one way, and counts no time in any minimum but the start. A hop's end may fall further. A single hop may be undone, so these aren't the activation energies of diffusion. A hop is a site's lowest of its sort in r²SCAN, even where the defect would sooner ionise. A site has no value where none of that sort was converged, and may have none where its search suggests a lower one, so those that have one needn't be typical. Nor has it one in a method in which the hop is shallow, with a filled level at its start or a counted saddle over the conduction edge or within 0.3 eV of it. Against the RPA at the same structures, 36 barriers of defects with H were on average 12% lower in r²SCAN, and 7 to 8% in HSE06 and DD-PBE0, while HISS's scattered by 12%. For 24 of bare vacancies, the root mean square difference was 5% in HSE06 and DD-PBE0, 10% in r²SCAN and 14% in HISS. Converged again in cells eight times as large, in r²SCAN at the lower cutoff, 61 barriers moved by 0.10 eV (root mean square; 12% of their mean), and most where the defect rearranges the film widely. Nine more had saddles whose filled level lay over r²SCAN's conduction edge or within 0.3 eV of it, and at least four of those ionised. Even with their electrons kept at the defect, the nine fell by 25% on average (17% in HSE06 at those structures), and two by over 75%. We found no measured barrier or rate that is known to be this defect's, so these values are unchecked. Models of films' anneals and transistors' drift that were built on like calculations have missed their tests against measurements."], "members": [{"member": "cell 1, site 103 (Zn4)", "r²SCAN": 1.42, "HSE06": 1.55, "DD-PBE0": 1.6, "HISS": 1.87, "HSE06, relaxed": 1.55}, {"member": "cell 1, site 131 (Zn4)", "r²SCAN": 1.65, "HSE06": 1.84, "DD-PBE0": 1.91, "HISS": 2.23, "HSE06, relaxed": 1.84}, {"member": "cell 1, site 83 (Ga2Zn)", "r²SCAN": 1.29, "HSE06": 1.33, "DD-PBE0": 1.36, "HISS": 1.52, "HSE06, relaxed": 1.33}, {"member": "cell 2, site 110 (Zn4)", "r²SCAN": 1.06, "DD-PBE0": 1.22, "HISS": 1.49}, {"member": "cell 2, site 146 (InGaZn)", "HSE06": 0.81, "DD-PBE0": 0.8, "HISS": 0.75}, {"member": "cell 2, site 98 (InGaZn2)", "note": "Its defect led to a lower form of the cell.", "r²SCAN": 1.33, "HSE06": 1.42, "DD-PBE0": 1.47, "HISS": 1.74, "HSE06, relaxed": 1.42}, {"member": "cell 3, site 113 (GaZn3)", "r²SCAN": 0.99, "HSE06": 1.01, "DD-PBE0": 1.04, "HISS": 1.25, "HSE06, relaxed": 1.02}, {"member": "cell 3, site 128 (InZn3)", "HSE06": 1.38, "DD-PBE0": 1.43, "HISS": 1.74, "HSE06, relaxed": 1.37}, {"member": "cell 3, site 145 (GaZn2)", "r²SCAN": 1.12, "DD-PBE0": 1.24, "HISS": 1.51}, {"member": "cell 4, site 118 (GaZn2)", "r²SCAN": 1.25, "HSE06": 1.36, "DD-PBE0": 1.41, "HISS": 1.66, "HSE06, relaxed": 1.37}, {"member": "cell 4, site 125 (InZn3)", "r²SCAN": 1.38, "HSE06": 1.48, "DD-PBE0": 1.51, "HISS": 1.68, "HSE06, relaxed": 1.47}, {"member": "cell 4, site 130 (InZn2)", "r²SCAN": 1.23, "HSE06": 1.31, "DD-PBE0": 1.38, "HISS": 1.71, "HSE06, relaxed": 1.29}, {"member": "cell 5, site 107 (InGaZn2)", "r²SCAN": 1.39, "HSE06": 1.51, "DD-PBE0": 1.56, "HISS": 1.84, "HSE06, relaxed": 1.51}, {"member": "cell 5, site 97 (GaZn2)", "r²SCAN": 1.22, "HSE06": 1.29, "DD-PBE0": 1.34, "HISS": 1.56, "HSE06, relaxed": 1.3}, {"member": "cell 5, site 98 (InZn3)", "HSE06": 1.2, "DD-PBE0": 1.23, "HISS": 1.43, "HSE06, relaxed": 1.16}, {"member": "cell 6, site 108 (InZn2)", "r²SCAN": 1.33, "HSE06": 1.45, "DD-PBE0": 1.51, "HISS": 1.91, "HSE06, relaxed": 1.46}, {"member": "cell 6, site 118 (In2Zn2)", "r²SCAN": 1.35, "HSE06": 1.51, "DD-PBE0": 1.53, "HISS": 1.73, "HSE06, relaxed": 1.5}, {"member": "cell 6, site 94 (Ga2Zn2)", "r²SCAN": 1.43, "HSE06": 1.42, "DD-PBE0": 1.44, "HISS": 1.55, "HSE06, relaxed": 1.43}]}, {"quantity": "the barrier of the lowest hop found at charge +1 (H moves among the metals), in eV", "methods_and_checks": ["Plane-wave PAW DFT, in periodic amorphous cells of about 72 metal atoms that a learned potential quenched and r²SCAN relaxed. r²SCAN found the structures, and the hybrids are single points there. DD-PBE0 has 1/ε∞ of exact exchange, and HISS is a double range-separated hybrid. \"HSE06, relaxed\" is no single point, but has each structure converged again in HSE06. At each charge DFT relaxed starting structures about the site, and for a full shell that stayed there a learned potential proposed more. The lowest form at the site was taken, which needn't be the lowest in the cell. Where hops were searched, it then settled, step by step, into any lower minimum that it reaches with its electrons kept, either over less than 0.2 eV or, if that minimum is no hop away, by a way no higher than its lowest hop. Values are for the settled form unless they say otherwise. Only forms with the H on metal were searched, and a hydroxyl beside trapped electrons may lie lower. Further electrons count as the defect's if a metal within 4.2 Å of the H has a good share of them, so their trap may be a new bond beside it. Some starts at −1 moved metals or an O by 1 to 3 Å to make room for one, and how fast such a form arises is unknown. The learned potential followed up only the first round of those starts, and only where that gave a new or lower form. A hop moves an O or H by over 1.5 Å to another site, or changes what an H is bonded to. It keeps any trapped electrons at every minimum and saddle on its way, and in r²SCAN has a barrier back of at least 0.15 eV. Its barrier is r²SCAN's highest saddle over the start, with no zero-point energy or correction for images. Where it has several, those within 0.1 eV of that one were tested too, and some lower ones, as where its prefactor is large. Its rate adds the waiting time over any of them that lengthens the wait by a quarter or more in some method. An untested one may still be the slowest. A rate is along that one way, and counts no time in any minimum but the start. A hop's end may fall further. A single hop may be undone, so these aren't the activation energies of diffusion. A hop is a site's lowest of its sort in r²SCAN, even where the defect would sooner ionise. A site has no value where none of that sort was converged, and may have none where its search suggests a lower one, so those that have one needn't be typical. Nor has it one in a method in which the hop is shallow, with a filled level at its start or a counted saddle over the conduction edge or within 0.3 eV of it. Against the RPA at the same structures, 36 barriers of defects with H were on average 12% lower in r²SCAN, and 7 to 8% in HSE06 and DD-PBE0, while HISS's scattered by 12%. For 24 of bare vacancies, the root mean square difference was 5% in HSE06 and DD-PBE0, 10% in r²SCAN and 14% in HISS. Converged again in cells eight times as large, in r²SCAN at the lower cutoff, 61 barriers moved by 0.10 eV (root mean square; 12% of their mean), and most where the defect rearranges the film widely. Nine more had saddles whose filled level lay over r²SCAN's conduction edge or within 0.3 eV of it, and at least four of those ionised. Even with their electrons kept at the defect, the nine fell by 25% on average (17% in HSE06 at those structures), and two by over 75%. We found no measured barrier or rate that is known to be this defect's, so these values are unchecked. Models of films' anneals and transistors' drift that were built on like calculations have missed their tests against measurements."], "members": [{"member": "cell 1, site 103 (Zn4)", "r²SCAN": 2.18, "HSE06": 2.24, "DD-PBE0": 2.28, "HISS": 2.53, "HSE06, relaxed": 2.24}, {"member": "cell 1, site 131 (Zn4)", "r²SCAN": 2.59, "HSE06": 2.6, "DD-PBE0": 2.59, "HISS": 2.55, "HSE06, relaxed": 2.61}, {"member": "cell 2, site 110 (Zn4)", "r²SCAN": 0.6, "HSE06": 0.6, "DD-PBE0": 0.59, "HISS": 0.54, "HSE06, relaxed": 0.6}, {"member": "cell 2, site 146 (InGaZn)", "r²SCAN": 1.84, "HSE06": 1.81, "DD-PBE0": 1.8, "HISS": 1.78, "HSE06, relaxed": 1.82}, {"member": "cell 2, site 98 (InGaZn2)", "note": "Its defect led to a lower form of the cell.", "r²SCAN": 2.07, "HSE06": 2.14, "DD-PBE0": 2.15, "HISS": 2.19, "HSE06, relaxed": 2.14}, {"member": "cell 3, site 113 (GaZn3)", "r²SCAN": 1.92, "HSE06": 2.02, "DD-PBE0": 2.04, "HISS": 2.25, "HSE06, relaxed": 2.01}, {"member": "cell 3, site 128 (InZn3)", "r²SCAN": 2.43, "HSE06": 2.49, "DD-PBE0": 2.5, "HISS": 2.61, "HSE06, relaxed": 2.44}, {"member": "cell 4, site 118 (GaZn2)", "r²SCAN": 2.77, "HSE06": 2.94, "DD-PBE0": 2.97, "HISS": 3.2, "HSE06, relaxed": 2.93}, {"member": "cell 4, site 125 (InZn3)", "r²SCAN": 1.88, "HSE06": 2.0, "DD-PBE0": 2.02, "HISS": 2.2, "HSE06, relaxed": 1.99}, {"member": "cell 4, site 130 (InZn2)", "HSE06": 0.8, "DD-PBE0": 0.82, "HISS": 0.87, "HSE06, relaxed": 0.8}, {"member": "cell 5, site 107 (InGaZn2)", "r²SCAN": 1.95, "HSE06": 2.02, "DD-PBE0": 2.03, "HISS": 2.21, "HSE06, relaxed": 2.02}, {"member": "cell 5, site 97 (GaZn2)", "r²SCAN": 1.61, "HSE06": 1.69, "DD-PBE0": 1.7, "HISS": 1.83, "HSE06, relaxed": 1.69}, {"member": "cell 5, site 98 (InZn3)", "r²SCAN": 1.59, "HSE06": 1.6, "DD-PBE0": 1.61, "HISS": 1.6, "HSE06, relaxed": 1.6}, {"member": "cell 6, site 118 (In2Zn2)", "r²SCAN": 1.43, "HSE06": 1.5, "DD-PBE0": 1.51, "HISS": 1.6, "HSE06, relaxed": 1.5}, {"member": "cell 6, site 94 (Ga2Zn2)", "r²SCAN": 1.11, "HSE06": 1.04, "DD-PBE0": 1.05, "HISS": 1.07, "HSE06, relaxed": 1.04}]}]}